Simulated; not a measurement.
{"what": "The passage of one O₂ molecule from the gas through monolayer 1H-WSe₂ with two Se vacancies, one in each face and as close as they can be.", "series": ["Gases through monolayer 1H-WSe₂ with two Se vacancies, one in each face and as close as they can be (the gas changes)", "O₂ through openings in monolayer 1H-WSe₂ (the opening changes)", "O₂ through sheets with two chalcogen vacancies, one in each face and as close as they can be (the sheet changes)"], "method": "Plane-wave PAW DFT in VASP 6.6.1, with Gaussian smearing of 0.01 eV, and a correction of the energy for the cell's dipole. Structures, and every value that names no other method, are from r²SCAN+rVV10 on Γ alone, at its own lattice constant. Structures, paths and vibrations are on quicker settings (450 eV, coarser grids and softer datasets), and the values under energies are single points at 500 eV. At each minimum and top the next lower total moment was tried too. So was the next higher, if the free guest and the empty sheet have that much, if moments were opposed, or if the gap for turning a spin was under 1.2 eV. Where a low-lying state had two or more unpaired electrons on separate atoms, one start with those opposed was tried as well. The values of HSE06+D3(BJ), rev-vdW-DF2, RPBE+D3(0) are single points at those structures, from r²SCAN+rVV10's lowest spin state and any of another total within 0.4 eV, and not their own minima or saddles. D3 is added by the library dftd3, with no three-body term. Each value under energies includes the change that r²SCAN+rVV10 gave on a shifted 2×2 k-mesh. The periodic cell is neutral, with one guest, and the sheet free-standing, with no substrate or field. Spin is collinear, with no spin–orbit coupling. Energies are static, with no zero-point or thermal terms, except where they say so.", "search": "The learned potential PET-MAD-S 1.6 proposed the structures. It relaxed the gas from 36 random places and turns within the sheet, each at a fixed height and within 2.1 Å of the defect's middle, and from ten above it. From 4 of the lowest of those in which the gas and the sheet stayed whole, it pulled the gas out to both sides, which gave no whole way through. For its well, r²SCAN+rVV10 also relaxed the gas from just over that middle, in two turns. Minima were relaxed in r²SCAN+rVV10 with every atom free and the cell fixed. No way was tried on which the gas comes out in pieces or changes atoms with the sheet, and reactions weren't searched for, so a lower route or minimum may exist.", "lab_check": "This kind missed four of its five marks against measurements, in r²SCAN+rVV10, one of them only for want of two rates. The barriers out of bilayer silica's cage for Ar, Kr and Xe are 1% under, 11% over and 22% over those that we infer from release temperatures on Ru (Zhong et al., Adv. Funct. Mater. 29, 1806583), so their rise from Ar to Xe is 57% too steep. Ten wells on graphene are 19% deeper in all than values scaled from graphite's, and neon's twice as deep. Three wells' heights are within 4%. Of twelve measured limits on rates through perfect sheets, ten are met, and for two we have no rate. We found no measured barrier for a known vacancy, boundary or hole, so those are unchecked.", "known_errors": "The search can miss a lower path or minimum. Eight random cases were searched again, harder and from another seed: seven gave the same within 2 meV, and one a top 16% higher. In cells 1.8 times as large, three cases on graphene and h-BN had tops and wells within 7%. The other functionals are at the main one's lattice constant, so part of their spread is strain. In graphene and h-BN, RPBE gains about 0.8 eV for each Å by which the sheet's bonds lengthen in all, which can be most of a low barrier, and rev-vdW-DF2 a third of that. On the chalcogenides that turns the relaxations' noise into up to 0.01 eV, or all of helium's well. ", "definitions": "Energies count from the free, relaxed gas and the empty sheet, unless they say otherwise. The path runs from above the sheet to below it. A height is that of the gas's centre of mass over the sheet's middle plane, as that lies about the opening. A well is a minimum in which the gas is whole, and none of its atoms lies within 1.2 times their covalent radii's sum of one of the sheet's. A minimum that fails that test counts as bonded, but for a noble gas's. The energy that is simply called the well's is that of the lowest before the path's first hump, or where the faces are alike, of any deeper one after its last, whose mirror image would come first. One within the opening is any between the first and last humps, and can lie outside the sheet. The contacts are the shortest, and the tightest for the atoms' covalent radii, and needn't be whole shells. An element's widening is the mean move, away from the gas and within the sheet's plane, of its atom that is nearest to the gas and any up to 0.3 Å further. A tilt is the angle of the molecule's axis from the upward normal.", "doubts": ["Some of these results are doubtful; see the notes after them."], "empty_sheet": {"cell": "W27Se52", "lattice_constant_A": 3.304, "faces_are_alike": true, "widest_straight_channel_radius_to_the_nuclei_A": 1.79, "cell_moment_muB": 0, "gap_between_the_cells_levels_at_Γ_eV": {"r²SCAN+rVV10": 1.29, "HSE06+D3(BJ)": 1.69}, "about": "It was relaxed from the lowest form that an earlier search, in our DFT code, had found from starts near the plain cut. One whose atoms have hopped to other sites could be lower.", "largest_move_as_the_opening_relaxed_A": 0.29}, "free_gas": {"bonds_A": ["O–O 1.223"], "moment_muB": {"r²SCAN+rVV10": 2.0, "HSE06+D3(BJ)": 2.0, "rev-vdW-DF2": 2.0, "RPBE+D3(0)": 2.0}}, "outcome": "There is no barrier to give, as the learned potential found no way on which the gas came through whole and left the sheet's atoms in their places. DFT didn't test that. The search met a minimum in which the gas has broken, 8.90 eV under the free gas in r²SCAN+rVV10, which includes any change in the sheet's own form. The barrier to that wasn't calculated.", "energies": {"well_over_the_free_gas_eV": {"r²SCAN+rVV10": -0.173, "HSE06+D3(BJ)": -0.159, "rev-vdW-DF2": -0.172, "RPBE+D3(0)": -0.168}, "bonded_minimum_over_the_free_gas_eV": {"r²SCAN+rVV10": -8.9, "HSE06+D3(BJ)": -8.71, "rev-vdW-DF2": -8.71, "RPBE+D3(0)": -7.89}}, "agreement": {"well_over_the_free_gas": "The 4 functionals span 0.014 eV (8% of r²SCAN+rVV10's value), and agree on the sign."}, "well": {"height_A": 3.94, "from_the_axis_A": 0.32, "tilt_degrees": 69, "own_bonds_A": ["O–O 1.226"], "closest_contacts_A": ["O to Se 3.46", "O to W 3.96", "O to Se 3.56", "O to Se 3.59", "O to Se 3.61", "O to W 4.10"], "bader_charge_e": -0.05, "largest_move_of_a_sheet_atom_A": 0.0, "cell_moment_muB": {"r²SCAN+rVV10": 2.0, "HSE06+D3(BJ)": 2.0, "rev-vdW-DF2": 2.0, "RPBE+D3(0)": 2.0}, "gap_between_the_cells_levels_at_Γ_eV": {"r²SCAN+rVV10": 1.16, "HSE06+D3(BJ)": 1.67}}, "bonded_minimum": {"height_A": 0.0, "from_the_axis_A": 0.0, "tilt_degrees": 0, "own_bonds_A": ["O–O 2.343"], "closest_contacts_A": ["O to W 2.07", "O to W 2.07", "O to W 2.07", "O to W 2.07", "O to W 2.07", "O to W 2.07"], "bader_charge_e": -2.18, "largest_move_of_a_sheet_atom_A": 0.09, "cell_moment_muB": 0, "gap_between_the_cells_levels_at_Γ_eV": {"r²SCAN+rVV10": 1.64, "HSE06+D3(BJ)": 1.99}}, "structures": {"about": "Cartesian positions in Å, from r²SCAN+rVV10, of the guest and then of 24 of the sheet's atoms about its way.", "cell": [[14.869, 8.585, 0.0], [-14.869, 8.585, 0.0], [0.0, 0.0, 17.0]], "empty": ["W 3.25 -1.88 0.00", "W 1.40 0.81 0.00", "Se 3.16 0.02 1.65", "Se 3.16 0.02 -1.65", "W -1.40 0.81 0.00", "W -3.28 3.76 0.00", "Se -1.60 2.73 1.65", "Se -1.60 2.73 -1.65", "W 0.00 3.75 0.00", "Se 1.60 2.73 1.65", "Se 1.60 2.73 -1.65", "W -1.62 -4.72 0.00", "W -3.25 -1.88 0.00", "Se -1.56 -2.75 1.65", "Se -1.56 -2.75 -1.65", "W 1.62 -4.72 0.00", "W 0.00 -1.62 0.00", "Se 1.56 -2.75 1.65", "Se 1.56 -2.75 -1.65", "Se -4.92 -2.84 1.66", "Se -4.92 -2.84 -1.66", "W -4.90 0.95 0.00", "Se -3.16 0.02 1.65", "Se -3.16 0.02 -1.65"], "well": ["O -0.82 -0.34 4.16", "O 0.24 0.10 3.72", "W 3.25 -1.88 0.00", "W 1.40 0.80 0.00", "Se 3.16 0.02 1.65", "Se 3.16 0.02 -1.65", "W -1.40 0.81 0.00", "W -3.28 3.76 0.00", "Se -1.60 2.72 1.65", "Se -1.60 2.73 -1.65", "W 0.00 3.75 0.00", "Se 1.60 2.72 1.65", "Se 1.60 2.73 -1.65", "W -1.62 -4.72 0.00", "W -3.25 -1.88 0.00", "Se -1.56 -2.74 1.65", "Se -1.57 -2.75 -1.65", "W 1.62 -4.72 0.00", "W 0.00 -1.61 0.00", "Se 1.56 -2.74 1.65", "Se 1.57 -2.74 -1.65", "Se -4.92 -2.84 1.66", "Se -4.92 -2.84 -1.66", "W -4.90 0.96 0.00", "Se -3.16 0.02 1.65", "Se -3.16 0.02 -1.65"], "bonded_minimum": ["O 0.00 0.00 1.17", "O 0.00 0.00 -1.17", "W 3.27 -1.89 0.00", "W 1.48 0.85 0.00", "Se 3.21 0.02 1.66", "Se 3.21 0.02 -1.66", "W -1.48 0.85 0.00", "W -3.28 3.78 0.00", "Se -1.62 2.77 1.66", "Se -1.62 2.77 -1.66", "W 0.00 3.77 0.00", "Se 1.62 2.77 1.66", "Se 1.62 2.77 -1.66", "W -1.63 -4.73 0.00", "W -3.27 -1.89 0.00", "Se -1.59 -2.79 1.66", "Se -1.59 -2.79 -1.66", "W 1.63 -4.73 0.00", "W 0.00 -1.71 0.00", "Se 1.59 -2.79 1.66", "Se 1.59 -2.79 -1.66", "Se -4.93 -2.85 1.66", "Se -4.93 -2.85 -1.66", "W -4.91 0.96 0.00", "Se -3.21 0.02 1.66", "Se -3.21 0.02 -1.66"]}, "notes_on_the_results": {"doubts": ["1 of the proposed minima didn't relax in DFT, and could be lower."]}, "run_times": ["r²SCAN+rVV10 relaxations of the perfect sheet's unit in VASP, at eight lattice constants (3 atoms): 619 s on 32 vCPUs (AMD EPYC).", "r²SCAN+rVV10 relaxation in VASP, with any trials of other spin states, 6 runs (79 to 81 atoms): 591 to 23,009 s each on 32 vCPUs (AMD EPYC, Intel Xeon).", "r²SCAN+rVV10 relaxation in VASP, with any trials of other spin states (2 atoms): 500 s on 8 vCPUs (AMD EPYC).", "a search for resting places and paths, by the learned potential PET-MAD-S 1.6 (81 atoms): 484 s on 8 vCPUs (AMD EPYC).", "single points in VASP, with any trials of other spin states, by r²SCAN+rVV10, rev-vdW-DF2, RPBE+D3(0), 3 runs (79 to 81 atoms): 3,342 to 12,382 s each on 16 vCPUs (AMD EPYC).", "single points in VASP, with any trials of other spin states, by r²SCAN+rVV10, HSE06+D3(BJ), 3 runs (79 to 81 atoms): 3,016 to 5,415 s each on 32 vCPUs (AMD EPYC, Intel Xeon).", "the guest's vibrations by finite differences, in r²SCAN+rVV10, in VASP (2 atoms): 1,235 s on 8 vCPUs (AMD EPYC).", "single points in VASP, with any trials of other spin states, by r²SCAN+rVV10, rev-vdW-DF2, RPBE+D3(0) (2 atoms): 1,079 s on 8 vCPUs (AMD EPYC).", "single points in VASP, with any trials of other spin states, by r²SCAN+rVV10, HSE06+D3(BJ) (2 atoms): 750 s on 8 vCPUs (AMD EPYC).", "single points in VASP, with any trials of other spin states, by r²SCAN+rVV10 (2 atoms): 155 s on 8 vCPUs (AMD EPYC)."]}